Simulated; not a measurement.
{"formula": "ZrNbO4F", "space_group": "P222_1", "property": "phonon spectrum", "method": {"name": "harmonic phonons by finite displacements in r²SCAN", "program": "The DFT code for the forces and phonopy 4.13 for the interpolation, with our own scripts for the force constants and sums", "known_error": "In our tests of r²SCAN on insulators without moments, the highest optical frequency at Γ, without any longitudinal shift, was typically 1.3% from the measured one (91 crystals) and the entropy at 298 K 1.2% (62), with nine in ten within about 6 and 4%, but one soft polar mode was 30% too low."}, "notes": ["The force constants are from frozen waves at 8 distinct wavevectors, on a superlattice that is at least 8 Å across.", "The LO–TO splitting is from Born charges and ε∞ found by perturbation theory with r²SCAN.", "The optical frequencies at Γ are without the shift of the longitudinal modes.", "On a superlattice under 10 Å across the displacements may be off by 5% or more, since it has few of the long waves on which they rest.", "The sums over the modes are given whether or not the crystal survives to each temperature, and leave out anharmonicity and thermal expansion.", "An instability between the calculated wavevectors could be missed, as could a weak one to a uniform strain.", "The Debye temperature is that of a Debye spectrum with the same mean frequency, and can lie far from the usual one, which rests on the sound waves.", "The dispersion's lines are in the reciprocal axes of the conventional cell, and run from Γ up to the wave that doubles the primitive cell. A point with * is interpolated, which is least sure for the lowest branches, and can make a real mode imaginary. At ζ = 0 the longitudinal modes have their shift for that direction. On a superlattice under 10 Å across, a low mode with * can be off by half or more, as one was in our test of HfVGe.", "Wavevectors q are in the reciprocal axes of the conventional cell.", "The remaining notes are on the crystal's structure and ground state.", "In a wide-gap oxide of Ti, V, Nb, Ta, Mo or W, the gap in r²SCAN is typically 0 to 15% below the measured edge of absorption, by our tests."], "values": {"has_imaginary_modes": false, "highest_frequency_cm-1": 966, "optical_frequencies_at_gamma_cm-1": [98, 105, 116, 130, 148, 153, 158, 158, 166, 176, 211, 218, 224, 225, 234, 247, 258, 260, 281, 291, 300, 305, 325, 356, 389, 391, 400, 420, 465, 469, 479, 504, 642, 678, 710, 772, 784, 813, 894], "highest_longitudinal_frequency_at_gamma_cm-1": 930, "frequencies_at_zone_boundary_cm-1": {"q = (1/2, 1/2, 0)": [35, 75, 80, 119, 134, 134, 146, 146, 152, 171, 176, 201, 204, 220, 231, 237, 246, 247, 258, 266, 299, 306, 310, 345, 345, 361, 370, 394, 401, 412, 462, 498, 553, 562, 570, 573, 690, 751, 759, 814, 960, 963], "q = (1/2, 0, 0)": [50, 67, 74, 94, 97, 119, 145, 162, 164, 168, 173, 195, 197, 205, 211, 230, 261, 265, 267, 280, 300, 304, 316, 336, 347, 374, 384, 387, 390, 399, 402, 473, 488, 514, 570, 637, 675, 714, 773, 823, 964, 966], "q = (0, 0, 1/2)": [62, 62, 77, 77, 115, 115, 123, 123, 150, 150, 168, 168, 193, 193, 224, 224, 246, 246, 266, 266, 281, 281, 314, 314, 330, 330, 368, 368, 381, 381, 454, 454, 467, 467, 644, 644, 726, 726, 788, 788, 875, 875], "q = (0, 1/2, 0)": [66, 74, 75, 99, 100, 110, 118, 132, 147, 150, 153, 166, 195, 207, 225, 228, 240, 255, 257, 273, 279, 280, 285, 306, 308, 321, 332, 365, 411, 422, 465, 468, 524, 578, 578, 588, 693, 783, 791, 795, 847, 881], "q = (1/2, 0, 1/2)": [83, 83, 88, 88, 128, 128, 140, 140, 162, 162, 184, 184, 212, 212, 236, 236, 242, 242, 276, 276, 322, 322, 340, 340, 353, 353, 370, 370, 384, 384, 448, 448, 507, 507, 636, 636, 693, 693, 793, 793, 965, 965], "q = (1/2, 1/2, 1/2)": [84, 84, 94, 94, 130, 130, 144, 144, 168, 168, 178, 178, 199, 199, 227, 227, 270, 270, 286, 286, 302, 302, 306, 306, 351, 351, 391, 391, 401, 401, 473, 473, 528, 528, 625, 625, 695, 695, 796, 796, 963, 963], "q = (0, 1/2, 1/2)": [85, 85, 86, 86, 91, 91, 115, 115, 151, 151, 172, 172, 216, 216, 220, 220, 222, 222, 266, 266, 292, 292, 302, 302, 323, 323, 346, 346, 418, 418, 467, 467, 503, 503, 634, 634, 705, 705, 790, 790, 881, 881]}, "dispersion_cm-1": {"(ζ, 0, 0)": {"ζ = 0": [0, 0, 0, 98, 105, 119, 130, 148, 153, 158, 158, 167, 176, 211, 218, 224, 225, 234, 247, 258, 260, 281, 291, 300, 305, 356, 368, 389, 391, 406, 420, 465, 479, 504, 525, 642, 678, 710, 772, 813, 893, 930], "ζ = 1/4*": [46, 49, 102, 107, 118, 127, 151, 152, 157, 162, 179, 179, 197, 203, 210, 222, 230, 239, 254, 268, 271, 283, 308, 319, 346, 353, 367, 387, 389, 399, 413, 476, 492, 494, 554, 640, 676, 711, 775, 827, 921, 947], "ζ = 1/2": [50, 67, 74, 94, 97, 119, 145, 162, 164, 168, 173, 195, 197, 205, 211, 230, 261, 265, 267, 280, 300, 304, 316, 336, 347, 374, 384, 387, 390, 399, 402, 473, 488, 514, 570, 637, 675, 714, 773, 823, 964, 966]}, "(0, ζ, 0)": {"ζ = 0": [0, 0, 0, 98, 105, 115, 130, 148, 153, 158, 158, 167, 204, 211, 218, 224, 230, 247, 258, 260, 275, 291, 300, 305, 308, 325, 357, 391, 400, 407, 465, 469, 479, 504, 605, 642, 678, 772, 784, 813, 846, 894], "ζ = 1/4*": [39, 56, 99, 102, 102, 121, 122, 138, 148, 153, 161, 167, 178, 193, 219, 225, 238, 250, 254, 271, 280, 290, 293, 302, 303, 330, 344, 380, 404, 414, 465, 469, 515, 515, 596, 623, 687, 779, 784, 806, 847, 888], "ζ = 1/2": [66, 74, 75, 99, 100, 110, 118, 132, 147, 150, 153, 166, 195, 207, 225, 228, 240, 255, 257, 273, 279, 280, 285, 306, 308, 321, 332, 365, 411, 422, 465, 468, 524, 578, 578, 588, 693, 783, 791, 795, 847, 881]}, "(0, 0, ζ)": {"ζ = 0": [0, 0, 0, 100, 115, 126, 130, 148, 156, 158, 167, 169, 176, 211, 218, 225, 234, 238, 247, 260, 281, 288, 300, 304, 324, 325, 356, 389, 391, 400, 420, 465, 469, 504, 632, 642, 710, 772, 784, 810, 813, 894], "ζ = 1/4*": [32, 46, 69, 89, 118, 123, 134, 135, 142, 154, 166, 168, 170, 211, 223, 225, 238, 242, 255, 264, 281, 286, 308, 310, 322, 332, 349, 382, 387, 404, 418, 466, 468, 489, 637, 645, 713, 754, 786, 793, 846, 890], "ζ = 1/2": [62, 62, 77, 77, 115, 115, 123, 123, 150, 150, 168, 168, 193, 193, 224, 224, 246, 246, 266, 266, 281, 281, 314, 314, 330, 330, 368, 368, 381, 381, 454, 454, 467, 467, 644, 644, 726, 726, 788, 788, 875, 875]}}, "density_of_states": {"bin_width_cm-1": 50, "percent_of_modes": [0, 7, 11, 13, 10, 11, 9, 7, 4, 5, 3, 1, 3, 2, 2, 3, 2, 2, 2, 1]}, "mean_frequency_cm-1": 354, "mean_frequency_by_element_cm-1": {"Zr": 223, "Nb": 260, "O": 429, "F": 276}, "debye_temperature_of_the_mean_frequency_K": 678, "widest_gap_cm-1": 24, "branch_groups": [{"branches": 36, "range_cm-1": [0, 649], "kinetic_energy_percent": {"O": 52, "Zr": 16, "F": 16, "Nb": 16}}, {"branches": 6, "range_cm-1": [673, 966], "kinetic_energy_percent": {"O": 90}}], "zero_point_energy_meV_per_atom": 65.8, "vibrational_free_energy_meV_per_atom": {"50 K": 66, "100 K": 64, "200 K": 54, "298 K": 37, "600 K": -53, "1000 K": -227}, "vibrational_entropy_J_per_K_mol_atoms": {"50 K": 1.3, "100 K": 5.2, "200 K": 13.6, "298 K": 20.6, "600 K": 35.5, "1000 K": 47.6}, "isochoric_heat_capacity_J_per_K_mol_atoms": {"50 K": 3.1, "100 K": 8.6, "200 K": 15.7, "298 K": 19.2, "600 K": 23.1, "1000 K": 24.2}, "isochoric_specific_heat_at_298_K_J_per_g_K": 0.503, "mean_on_site_force_constant_N_per_m": {"Zr": 351, "Nb": 563, "O": 231, "F": 119}, "rms_displacement_along_one_axis_at_298_K_Å": {"Zr": 0.066, "Nb": 0.064, "O": 0.098, "F": 0.116}, "rms_displacement_along_one_axis_at_0_K_Å": {"Zr": 0.034, "Nb": 0.033, "O": 0.061, "F": 0.068}, "rms_displacement_by_axis_at_298_K_Å": {"Zr": {"a": 0.059, "b": 0.063, "c": 0.076}, "Nb": {"a": 0.073, "b": 0.06, "c": 0.059}, "O": {"a": 0.11, "b": 0.085, "c": 0.099}, "F": {"a": 0.065, "b": 0.129, "c": 0.141}}}, "structure": {"cell": {"a": 4.147, "b": 6.215, "c": 7.241}, "sites": [["Zr", "2c", 0, 0.4548, 0.25], ["Nb", "2a", 0.9051, 0, 0], ["O", "2a", 0.4809, 0, 0], ["O", "2c", 0, 0.1103, 0.25], ["O", "4e", 0.0151, 0.3097, 0.5554], ["F", "2d", 0.5, 0.4361, 0.25]], "relaxed_in": "r²SCAN", "starting_structure": "a calculated one, made by putting other elements into a structure from the Materials Project or the Crystallography Open Database and relaxing it with the learned potential PET-OMat"}, "ground_state": {"method": "r²SCAN", "program": "dft", "energy_above_hull_meV_per_atom": 37, "magnetic_order": "none"}, "notes_on_the_results": {"notes": ["The zone's boundary is listed only where a wave doubles the cell. The softest mode there has 80% of its kinetic energy on O and 15% on F. O moves furthest."]}, "run_times": {"this_property": ["r²SCAN single point, 27 runs (14 atoms, 64 k-points): 11 to 33 s each on 4 vCPUs, summing to 7.4 min.", "r²SCAN single point, 82 runs (28 atoms, 32 k-points): 10 to 16 s each on 16 vCPUs, summing to 17 min.", "r²SCAN DFPT permittivity and Born charges with their ground state (14 atoms, 48 k-points, further k-points of its own for the field's response): 33 s on 4 vCPUs (Intel Xeon 6975P-C).", "phonopy, phonon spectrum and thermal properties from given force constants (14 atoms): 3 s on 4 vCPUs (AMD EPYC).", "phonopy, phonon density of states from given force constants (14 atoms): 2 s on 4 vCPUs (AMD EPYC).", "phonopy, phonon dispersion from given force constants (14 atoms): 2 s on 4 vCPUs (AMD EPYC).", "Together these used 5.0 vCPU-hours."]}}